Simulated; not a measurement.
{"formula": "CaMgMnCl6", "space_group": "P4_2nm", "property": "magnetic ground state among collinear orders", "method": {"name": "r²SCAN+U (U = 1.7 eV on Mn)", "program": "dft", "known_error": "On oxides and halides with a U in our tests, it told rightly whether a magnet has a net moment or is an antiferromagnet in 158 of 184, missed measured ordered moments by 0.3 μB on average, and gave an order to 10 of 11 that really have none. Its competing phases and elements may have used any of our builds. Put on one zero, their energies agreed within 0.13 meV per atom in nine of ten, but about one magnetic run in fifty ended in another state."}, "notes": ["The moments are spins alone, and a site's is that within a sphere whose radius is about 0.4 of its atom's shortest bond.", "In our tests on five chlorides and bromides, the gap in r²SCAN with a U was up to 1.5 eV too narrow."], "caution": "Some of these results are doubtful; see the notes after them.", "values": {"magnetic_order": "antiferromagnetic", "kind_of_order_is_decided_in_this_method": true, "net_moment_μB_per_formula_unit": 0.0, "site_moments_μB": {"Mn": [4.52, -4.52]}, "list_of_orders": [{"order": "the ground state's order (spins opposed in half of the Mn–Mn pairs at 6.13 Å and half at 7.25 Å)", "energy_meV_per_magnetic_atom": -0.5}, {"order": "spins opposed in all of the Mn–Mn pairs at 6.13 Å and half at 7.25 Å", "energy_meV_per_magnetic_atom": -0.2}, {"order": "spins opposed in none of the Mn–Mn pairs at 6.13 Å and all at 7.25 Å", "energy_meV_per_magnetic_atom": 0.0}, {"order": "spins opposed in none of the Mn–Mn pairs at 6.13 Å and half at 7.25 Å", "energy_meV_per_magnetic_atom": 0.0}, {"order": "parallel spins", "energy_meV_per_magnetic_atom": 0}]}, "structure": {"cell": {"a": 6.135, "c": 11.627}, "sites": [["Ca", "2a", 0, 0, 0], ["Mg", "2a", 0, 0, 0.333], ["Mn", "2a", 0, 0, 0.6676], ["Cl", "4c", 0.186, 0.186, 0.4981], ["Cl", "4c", 0.202, 0.202, 0.1783], ["Cl", "4c", 0.2058, 0.2058, 0.8239]], "relaxed_in": "r²SCAN+U (U = 1.7 eV on Mn)", "starting_structure": "a calculated one from the Alexandria database"}, "ground_state": {"method": "r²SCAN+U", "program": "dft", "energy_above_hull_meV_per_atom": 27}, "notes_on_the_results": {"notes": ["By their coarse meshes of k-points, the list's energies can be several meV off.", "The lowest orders that were compared lie within 1 meV per magnetic atom of each other, so in this method the crystal would order only below about 10 K, if at all, unless other pairs of spins couple more strongly.", "Spins are opposed in half of the Mn–Mn pairs at 6.13 Å and in half at 7.25 Å. The spins form (100) layers 3.1 Å apart, two up and two down. With its spins parallel, the net moment is 5.00 μB per formula unit, which counts the spin outside the spheres too.", "This is the lowest state found from seven collinear starts. The list's distances and energies, per Mn, are from rougher runs with fewer k-points, on the structure relaxed from parallel spins. With the full k-points, and relaxed only where that promised a gain, this state lies 0.5 meV per Mn below parallel spins. Relaxing this order promised next to no gain, so its structure is the one to which the parallel start relaxed."]}}